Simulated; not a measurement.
{"formula": "Cu3NbTe2Se2", "space_group": "Cmm2", "property": "lattice thermal conductivity", "of": {"temperature_K": 600}, "method": {"name": "the phonons' Boltzmann equation with three-phonon, four-phonon and isotope scattering, and wave-like tunnelling between branches, on forces from r²SCAN+rVV10", "program": "The DFT code, phono3py 4.13 and FourPhonon 1.3, with our own scripts for the force constants", "known_error": "In our test of r²SCAN near 300 K on 44 crystals that are bonded in three dimensions, it lay typically 13% above single crystals' measured values and 50% above polycrystals', and one in ten was off by a factor of 2."}, "notes": ["Te and Se are ordered here on sites with like surroundings, over which a real sample may mix them at random. The conductivity is the ordered model's. Scattering by disorder is left out, so the disordered alloy's may be several times lower, above all where it mixes unlike masses.", "The conductivity is a mean over directions, for the perfect lattice as it is at 0 K, whether or not that survives to this temperature.", "The force constants were fitted to the forces in 178 randomly displaced supercells, with Born charges found by perturbation theory with r²SCAN.", "The strongest bonds set the cubic forces' share, which says little of a loosely held atom.", "The carriers' medians are weighted by the heat that each mode carries, and that of the free path needn't be the product of the other two. These medians follow whichever modes still carry the heat, so more scattering can raise them.", "Branches are counted from the lowest at each wavevector.", "The phonons' mesh has 1,386 wavevectors, and a listed mode's share of the heat is that of all its equivalent wavevectors together. The modes nearest Γ also stand for the longer waves that the mesh misses, so their shares, and those of the lowest frequencies, depend on the mesh.", "Tunnelling between branches is in the conductivity, and is left out of the shares of the heat and of the medians.", "An element's sites are numbered in the order in which the structure lists them.", "Wavevectors q are in the reciprocal axes of the conventional cell.", "The values leave out spin–orbit coupling.", "The remaining notes are on the crystal's structure and ground state.", "r²SCAN+rVV10 puts Cu's and Ag's filled d levels too high, so such a compound's gap is typically 0.6 to 1.1 eV too narrow, and can close."], "values": {"conductivity_W_per_m_K": 2.5, "conductivity_by_axis_W_per_m_K": {"a": 2.6, "b": 2.5, "c": 2.4}, "isotopically_pure_conductivity_W_per_m_K": 2.5, "conductivity_in_100_nm_grains_W_per_m_K": 1.6, "conductivity_by_axis_within_one_100_nm_grain_W_per_m_K": {"a": 1.7, "b": 1.6, "c": 1.6}, "frequency_below_which_heat_is_carried_in_100_nm_grains_cm-1": {"50%": 42, "90%": 75}, "percent_of_heat_by_the_lowest_three_branches_in_100_nm_grains": 83, "lattice_thermal_diffusivity_mm2_per_s": 1.5, "isochoric_heat_capacity_MJ_per_m3_K": 1.71, "heat_carriers": {"median_free_path_nm": 41, "median_speed_km_per_s": 1.9, "median_lifetime_ps": 19, "percent_of_heat_capacity_that_carries_half_the_heat": 0.87}, "frequency_below_which_heat_is_carried_cm-1": {"50%": 35, "90%": 66}, "percent_of_heat_by_frequency_cm-1": {"0 to 20": 25, "20 to 30": 16, "30 to 40": 17, "40 to 50": 16, "50 to 60": 11, "60 to 70": 5, "70 to 80": 3, "80 to 90": 0, "90 to 100": 1, "over 100": 5}, "percent_of_heat_by_branch": {"1": 25, "2": 30, "3": 33, "4": 3, "5": 2, "6": 1, "7 to 24": 5}, "modes_that_carry_the_most_heat": [{"branch": 3, "at": "q = (0, 1/7, 0)", "equivalent_wavevectors": 2, "frequency_cm-1": 19, "speed_km_per_s": 3.3, "lifetime_ps": 83, "percent_of_heat": 2.4}, {"branch": 3, "at": "q = (0, 0, 1/11)", "equivalent_wavevectors": 2, "frequency_cm-1": 19, "speed_km_per_s": 3.5, "lifetime_ps": 82, "percent_of_heat": 2.4}, {"branch": 3, "at": "q = (1/9, 0, 0)", "equivalent_wavevectors": 2, "frequency_cm-1": 17, "speed_km_per_s": 3.7, "lifetime_ps": 80, "percent_of_heat": 2.2}, {"branch": 3, "at": "q = (1/9, 0, 1/11)", "equivalent_wavevectors": 4, "frequency_cm-1": 24, "speed_km_per_s": 3.3, "lifetime_ps": 41, "percent_of_heat": 1.8}, {"branch": 3, "at": "q = (1/9, 1/7, 1/11)", "equivalent_wavevectors": 8, "frequency_cm-1": 30, "speed_km_per_s": 3.1, "lifetime_ps": 24, "percent_of_heat": 1.7}, {"branch": 3, "at": "q = (1/9, 1/7, 0)", "equivalent_wavevectors": 4, "frequency_cm-1": 26, "speed_km_per_s": 3.4, "lifetime_ps": 33, "percent_of_heat": 1.6}, {"branch": 1, "at": "q = (1/9, 1/7, 1/11)", "equivalent_wavevectors": 8, "frequency_cm-1": 18, "speed_km_per_s": 1.9, "lifetime_ps": 57, "percent_of_heat": 1.6}, {"branch": 2, "at": "q = (1/9, 1/7, 1/11)", "equivalent_wavevectors": 8, "frequency_cm-1": 19, "speed_km_per_s": 2.1, "lifetime_ps": 46, "percent_of_heat": 1.5}], "heat_capacity_weighted_anharmonic_linewidth_percent_of_frequency": 3.5, "that_linewidth_without_four_phonon_scattering_percent": 1.4, "cubic_forces_at_classical_thermal_displacements_percent_of_harmonic": 27, "four_phonon_percent_of_heat_carrying_phonons_scattering": 15, "tunnelling_percent_of_conductivity": 3}, "structure": {"cell": {"a": 8.076, "b": 8.251, "c": 5.742}, "sites": [["Cu", "2a", 0, 0, 0], ["Cu", "4c", 0.25, 0.25, 0.4865], ["Nb", "2a", 0, 0, 0.4936], ["Te", "4d", 0.2685, 0, 0.7588], ["Se", "4e", 0, 0.2421, 0.2472]], "relaxed_in": "r²SCAN+rVV10", "starting_structure": "a calculated one from the Materials Project"}, "ground_state": {"method": "r²SCAN+rVV10", "program": "dft", "energy_above_hull_meV_per_atom": 2, "magnetic_order": "none"}, "notes_on_the_results": {"notes": ["The conductivity would be 20% higher without four-phonon scattering, and 1% lower in the relaxation-time approximation.", "Our own correction for the longest sound waves, which phono3py's mesh samples poorly, gives 12% of the conductivity.", "The grains' walls are taken to scatter every phonon. The conductivity in grains includes 0.08 W/(m K) of tunnelling, which was calculated again with the walls' scattering added to the modes' widths. The values by axis within one grain include tunnelling.", "By the fitted force constants, the lowest optical mode at Γ is 67 cm⁻¹, with 51% of its kinetic energy on Te and 40% on Cu (23% on Cu2 and 17% on Cu1); and the lowest mode of the waves that double the cell, at q = (1, 0, 1/2), is 37 cm⁻¹, with 55% of its kinetic energy on Te and 35% on Cu (19% on Cu1 and 16% on Cu2). Under 40 cm⁻¹ the fit can be off by tens of cm⁻¹, and can hide a weak instability. A mode can be low because its atoms are heavy, so these shares needn't show which atom is held most loosely.", "A separate calculation of its harmonic spectrum, by frozen waves, found no imaginary mode at its own wavevectors."]}, "run_times": {"this_property": ["Drawing of randomly displaced supercells: 2 s on 4 vCPUs (AMD EPYC).", "r²SCAN+rVV10 single point, 122 runs: from 9 s (40 atoms, 6 k-points) to 22 s (40 atoms, 16 k-points) on 16 vCPUs, summing to 26 min.", "r²SCAN+rVV10 single point, 60 runs: from 16 s (24 atoms, 2×2×2 k-mesh) to 39 s (24 atoms, 12 k-points) on 4 vCPUs, summing to 25 min.", "r²SCAN DFPT permittivity and Born charges with their ground state (8 atoms, 96 k-points, further k-points of its own for the field's response): 31 s on 16 vCPUs (AMD EPYC).", "phono3py and FourPhonon, phonon Boltzmann transport with three-phonon scattering and randomly sampled four-phonon processes, after a fit of force constants to given forces (8 atoms, 1,386 three-phonon q-points): 4.0 min on 16 vCPUs (AMD EPYC).", "Together these used 9.8 vCPU-hours."]}}